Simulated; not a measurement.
{"material": "amorphous BaO on InAs", "family": "amorphous insulators on silicon, germanium and other cubic channels", "design": {"channel": "InAs", "host": "Ba", "guest": null, "share": 0.2, "nitrogen": 0}, "what": "one periodic stack of amorphous BaO and InAs(001), with two interfaces", "formula": "Ba66In48As40O78", "method": "A stack is periodic, with two abrupt interfaces on InAs(001), and has no native oxide, interlayer, hydrogen or fixed charge. Both of the channel's faces end in In. The insulator has just enough extra anions to take the electrons of the faces' cut bonds. The insulator was melted and quenched between the faces by the learned potential PET-MAD, with every mass set to 25 u, under restraints that keep the channel whole, its back bonds free of anions, the anions apart and the film unpolarised. Then r²SCAN relaxed it for up to about eight steps at one k-point, with the channel's inner planes held, and lined up the two sides by the potentials at their atoms. The insulator's edges are medians over 6 cells of the glass alone, which PET-MAD quenched and r²SCAN relaxed. They are from PBE0 with 1/ε∞ of exact exchange, in one snapshot of PET-MAD's zero-point and 300 K vibrations. The channel's edges are HSE06's at r²SCAN's lattice, with the valence edge raised as spin–orbit coupling raises r²SCAN's. The code is our DFT code, but for the channel's lattice and spin–orbit shift and the glass's ε∞, which are VASP's.", "check_against_measurements": {"summary": "This method failed its check, against internal photoemission from one group on 12 channels and photoemission from seven groups on silicon. Between channels, a change in the insulator's conduction edge over the channel's valence edge was 0.68 eV off (root mean square), where 0.5 was allowed and predicting no change gives 0.70. A change of insulator was 0.69 eV off for electrons, against 0.64, and 0.87 for holes, against 0.92. Without silica, both were about twice as far off as predicting no change. Against internal photoemission, the conduction edges of insulators other than silica lay 0.5 eV too low on silicon, on average, and 0.5 eV too high on germanium. Barriers for holes were 0.7 eV too high on average, and Al₂O₃'s and HfO₂'s on silicon 0.9 to 2.3 eV too high. Nine of the alloy channels weren't compared, SiGe among them. The channel's gap, which the barrier for electrons subtracts, is unchecked, as are the density, the permittivity and the bonds.", "properties": {}}, "caveats": ["The potential feels no long-range field, and it sets where the ions near the interface end up, and so the interface's dipole. Melting eight pairs again in r²SCAN moved their mean barriers by up to 0.7 eV, and the standard errors leave that out.", "A stack has a gap if r²SCAN gives it over 0.3 eV at its one k-point. The others are averaged in, and the mean is unsound if they are the majority.", "By our own rule, a cell is partly crystallised if its cations' strongest Bragg peak is over half a perfect crystal's. Glassy ones have 0.15 to 0.4 of it, and some lie between.", "The hybrid's gaps of these glasses can miss those of real films by about 2 eV either way. Silica's is 9.9 eV against a measured 8.9 (Afanas'ev and Stesmans, 2000)."], "this_stack": {"electron_barrier_ev": 2.571, "hole_barrier_ev": 0.89, "r2scan_gap_at_one_k_point_ev": 0.899}, "mean_of_all_stacks": {"electron_barrier_ev": 2.493, "hole_barrier_ev": 0.967, "percent_with_a_gap": 100.0}, "partly_crystallised": false, "strongest_bragg_peak_of_the_cations": 0.266, "mean_atom_of_the_channel_faces": {"bonds_to_insulator_anions": 2.0, "bonds_to_insulator_cations": 0.0, "bonds_along_the_face": 0.0, "share_with_under_four_bonds": 0.0}, "largest_force_left_ev_angstrom": 0.041, "quench_ps": 13.8, "structure_from_learned_potential": {"lattice_angstrom": [[12.219, 0.0, 0.0], [0.0, 12.219, 0.0], [0.0, 0.0, 41.802]], "sites_fractional": [["In", 0.0078, 0.0239, 0.3633], ["In", 0.2367, 0.2435, 0.3681], ["In", 0.9871, 0.4894, 0.3621], ["In", 0.2727, 0.7713, 0.37], ["In", 0.483, 0.993, 0.3681], ["In", 0.7589, 0.2752, 0.3664], ["In", 0.5134, 0.5191, 0.3672], ["In", 0.7305, 0.7439, 0.3637], ["As", 0.1285, 0.3761, 0.3291], ["As", 0.3713, 0.1281, 0.3313], ["As", 0.1288, 0.8777, 0.3317], ["As", 0.3722, 0.6291, 0.3318], ["As", 0.6158, 0.3756, 0.3304], ["As", 0.8672, 0.1328, 0.3294], ["As", 0.619, 0.8833, 0.3299], ["As", 0.8776, 0.6361, 0.3292], ["In", 0.0008, 0.2508, 0.2921], ["In", 0.2506, 0.0011, 0.2928], ["In", 0.0057, 0.7556, 0.2923], ["In", 0.2516, 0.5026, 0.2925], ["In", 0.4971, 0.2476, 0.2926], ["In", 0.7498, 0.0009, 0.2922], ["In", 0.4993, 0.7509, 0.2926], ["In", 0.7501, 0.5016, 0.2934], ["As", 0.125, 0.125, 0.2558], ["As", 0.375, 0.375, 0.2558], ["As", 0.125, 0.625, 0.2558], ["As", 0.375, 0.875, 0.2558], ["As", 0.625, 0.125, 0.2558], ["As", 0.875, 0.375, 0.2558], ["As", 0.625, 0.625, 0.2558], ["As", 0.875, 0.875, 0.2558], ["In", 0.0, 0.0, 0.2192], ["In", 0.25, 0.25, 0.2192], ["In", 0.0, 0.5, 0.2192], ["In", 0.25, 0.75, 0.2192], ["In", 0.5, 0.0, 0.2192], ["In", 0.75, 0.25, 0.2192], ["In", 0.5, 0.5, 0.2192], ["In", 0.75, 0.75, 0.2192], ["As", 0.125, 0.375, 0.1827], ["As", 0.375, 0.125, 0.1827], ["As", 0.125, 0.875, 0.1827], ["As", 0.375, 0.625, 0.1827], ["As", 0.625, 0.375, 0.1827], ["As", 0.875, 0.125, 0.1827], ["As", 0.625, 0.875, 0.1827], ["As", 0.875, 0.625, 0.1827], ["In", 0.0, 0.25, 0.1462], ["In", 0.25, 0.0, 0.1462], ["In", 0.0, 0.75, 0.1462], ["In", 0.25, 0.5, 0.1462], ["In", 0.5, 0.25, 0.1462], ["In", 0.75, 0.0, 0.1462], ["In", 0.5, 0.75, 0.1462], ["In", 0.75, 0.5, 0.1462], ["As", 0.125, 0.125, 0.1096], ["As", 0.375, 0.375, 0.1096], ["As", 0.125, 0.625, 0.1096], ["As", 0.375, 0.875, 0.1096], ["As", 0.625, 0.125, 0.1096], ["As", 0.875, 0.375, 0.1096], ["As", 0.625, 0.625, 0.1096], ["As", 0.875, 0.875, 0.1096], ["In", 0.0006, 0.0004, 0.0722], ["In", 0.2486, 0.2514, 0.0719], ["In", 0.9991, 0.4989, 0.0719], ["In", 0.2492, 0.7509, 0.0729], ["In", 0.4999, 0.9992, 0.0734], ["In", 0.7517, 0.2486, 0.0718], ["In", 0.5044, 0.4978, 0.0727], ["In", 0.7541, 0.7459, 0.0728], ["As", 0.1223, 0.3766, 0.0322], ["As", 0.3793, 0.1246, 0.0351], ["As", 0.1264, 0.8724, 0.0343], ["As", 0.3754, 0.6239, 0.0359], ["As", 0.6343, 0.3801, 0.0339], ["As", 0.878, 0.1262, 0.0334], ["As", 0.6211, 0.868, 0.0366], ["As", 0.876, 0.6207, 0.0334], ["In", 0.0179, 0.2374, 0.9941], ["In", 0.2344, 0.019, 0.9999], ["In", 0.9882, 0.7592, 0.9978], ["In", 0.272, 0.4857, 0.9985], ["In", 0.4879, 0.2728, 0.001], ["In", 0.7643, 0.9747, 0.0026], ["In", 0.5209, 0.7203, 0.9997], ["In", 0.745, 0.5122, 0.9932], ["Ba", 0.0857, 0.2591, 0.7839], ["O", 0.7493, 0.223, 0.4127], ["O", 0.7783, 0.4718, 0.7243], ["O", 0.2978, 0.9792, 0.9554], ["O", 0.3234, 0.8337, 0.7013], ["Ba", 0.0571, 0.5952, 0.8225], ["O", 0.4216, 0.3742, 0.8756], ["O", 0.4782, 0.7207, 0.7604], ["O", 0.1311, 0.6546, 0.5985], ["O", 0.0363, 0.5229, 0.4079], ["Ba", 0.2009, 0.2398, 0.5964], ["Ba", 0.2735, 0.806, 0.6039], ["Ba", 0.9657, 0.2658, 0.5293], ["O", 0.8079, 0.942, 0.6354], ["O", 0.2554, 0.0396, 0.4725], ["O", 0.8637, 0.3964, 0.3814], ["O", 0.2985, 0.3156, 0.7872], ["O", 0.9661, 0.2435, 0.9474], ["Ba", 0.8263, 0.4976, 0.8859], ["O", 0.1119, 0.1418, 0.3839], ["Ba", 0.9886, 0.7798, 0.8909], ["O", 0.9808, 0.3758, 0.8228], ["O", 0.8938, 0.1038, 0.7021], ["O", 0.7242, 0.3026, 0.6585], ["Ba", 0.128, 0.7606, 0.6783], ["O", 0.4615, 0.5083, 0.4143], ["O", 0.2159, 0.5572, 0.6875], ["Ba", 0.5053, 0.0183, 0.9614], ["O", 0.7344, 0.5234, 0.6004], ["O", 0.9282, 0.6722, 0.4611], ["Ba", 0.265, 0.0133, 0.5369], ["Ba", 0.2462, 0.7586, 0.4813], ["O", 0.153, 0.1947, 0.8598], ["Ba", 0.594, 0.8113, 0.6329], ["Ba", 0.4684, 0.9959, 0.4668], ["O", 0.0546, 0.9917, 0.8979], ["Ba", 0.932, 0.8493, 0.7807], ["O", 0.6746, 0.277, 0.7828], ["Ba", 0.2717, 0.7653, 0.952], ["Ba", 0.248, 0.3624, 0.8465], ["O", 0.7827, 0.7183, 0.8866], ["Ba", 0.4527, 0.4334, 0.9305], ["O", 0.2052, 0.7408, 0.4147], ["O", 0.3632, 0.3602, 0.9812], ["Ba", 0.3234, 0.0232, 0.6694], ["Ba", 0.2498, 0.2473, 0.4822], ["Ba", 0.72, 0.5544, 0.5379], ["Ba", 0.2006, 0.9881, 0.4195], ["Ba", 0.7176, 0.7074, 0.8315], ["O", 0.1604, 0.2094, 0.5391], ["O", 0.7587, 0.292, 0.8816], ["O", 0.0356, 0.8024, 0.8327], ["Ba", 0.4081, 0.6396, 0.6919], ["O", 0.425, 0.6817, 0.6251], ["Ba", 0.7513, 0.0124, 0.4201], ["O", 0.0596, 0.7231, 0.9547], ["O", 0.5946, 0.9027, 0.5784], ["Ba", 0.4055, 0.528, 0.7838], ["O", 0.2631, 0.1626, 0.7151], ["Ba", 0.6079, 0.3311, 0.7262], ["Ba", 0.031, 0.5227, 0.4879], ["O", 0.8622, 0.855, 0.98], ["Ba", 0.2527, 0.3786, 0.7223], ["O", 0.6462, 0.6101, 0.3812], ["Ba", 0.5087, 0.2713, 0.4189], ["Ba", 0.7854, 0.9451, 0.5732], ["O", 0.3809, 0.8814, 0.3906], ["Ba", 0.6332, 0.1546, 0.5113], ["Ba", 0.5042, 0.0767, 0.5911], ["Ba", 0.1239, 0.9975, 0.8319], ["O", 0.4371, 0.7933, 0.4757], ["Ba", 0.8463, 0.8378, 0.6909], ["O", 0.0065, 0.2958, 0.6301], ["Ba", 0.9461, 0.0187, 0.9464], ["O", 0.6897, 0.9918, 0.4772], ["Ba", 0.2436, 0.509, 0.4197], ["Ba", 0.8122, 0.3243, 0.6031], ["Ba", 0.4912, 0.5057, 0.6033], ["O", 0.0336, 0.318, 0.4741], ["O", 0.7584, 0.7837, 0.4112], ["Ba", 0.6815, 0.101, 0.6707], ["Ba", 0.5369, 0.7215, 0.4278], ["O", 0.6562, 0.726, 0.6891], ["Ba", 0.9769, 0.2686, 0.42], ["O", 0.25, 0.5477, 0.4836], ["O", 0.5413, 0.0595, 0.4091], ["Ba", 0.2661, 0.7938, 0.7618], ["O", 0.042, 0.3744, 0.7361], ["Ba", 0.6778, 0.6587, 0.7472], ["O", 0.1167, 0.9616, 0.6643], ["Ba", 0.1889, 0.1281, 0.9175], ["Ba", 0.6001, 0.3282, 0.8436], ["Ba", 0.7063, 0.77, 0.9402], ["Ba", 0.783, 0.7907, 0.4849], ["O", 0.6879, 0.5159, 0.8338], ["O", 0.4532, 0.465, 0.728], ["O", 0.9782, 0.9629, 0.4083], ["Ba", 0.9897, 0.7461, 0.4094], ["O", 0.2185, 0.599, 0.7836], ["Ba", 0.7514, 0.5458, 0.6657], ["Ba", 0.7834, 0.5484, 0.4276], ["O", 0.8648, 0.6472, 0.7864], ["Ba", 0.0999, 0.0311, 0.7265], ["O", 0.2845, 0.2942, 0.4125], ["O", 0.9567, 0.0865, 0.7988], ["O", 0.3035, 0.0527, 0.599], ["O", 0.1099, 0.1043, 0.9792], ["Ba", 0.505, 0.7842, 0.5355], ["O", 0.5201, 0.9908, 0.6496], ["O", 0.4621, 0.0516, 0.5285], ["O", 0.9315, 0.6394, 0.6733], ["O", 0.5428, 0.2334, 0.956], ["O", 0.2939, 0.4243, 0.5981], ["O", 0.2597, 0.5525, 0.9533], ["O", 0.5859, 0.1001, 0.7259], ["Ba", 0.9721, 0.0706, 0.643], ["O", 0.9285, 0.4721, 0.5423], ["O", 0.2305, 0.9989, 0.7778], ["O", 0.0439, 0.8109, 0.7309], ["Ba", 0.9251, 0.6345, 0.5849], ["O", 0.72, 0.0202, 0.9563], ["Ba", 0.7671, 0.0945, 0.7613], ["O", 0.8045, 0.7433, 0.5448], ["O", 0.657, 0.6121, 0.4737], ["Ba", 0.0498, 0.5149, 0.942], ["Ba", 0.9136, 0.3099, 0.6923], ["O", 0.7734, 0.1672, 0.559], ["O", 0.4884, 0.5638, 0.5456], ["O", 0.8085, 0.4691, 0.9499], ["Ba", 0.8165, 0.4297, 0.7887], ["Ba", 0.9354, 0.2085, 0.8559], ["O", 0.4852, 0.2889, 0.4763], ["Ba", 0.9944, 0.5766, 0.7316], ["Ba", 0.5429, 0.8915, 0.7241], ["O", 0.2961, 0.7853, 0.5441], ["Ba", 0.7488, 0.2563, 0.941], ["Ba", 0.2614, 0.5642, 0.5534], ["O", 0.4897, 0.8041, 0.9577], ["O", 0.0269, 0.5691, 0.8864], ["Ba", 0.4734, 0.4963, 0.4854], ["Ba", 0.1366, 0.4926, 0.6367], ["O", 0.6243, 0.6145, 0.9756], ["Ba", 0.3758, 0.1383, 0.7642], ["O", 0.7444, 0.8729, 0.7479]]}, "structure_after_r2scan": {"lattice_angstrom": [[12.219, 0.0, 0.0], [0.0, 12.219, 0.0], [0.0, 0.0, 41.802]], "sites_fractional": [["In", 0.0062, 0.0214, 0.3636], ["In", 0.236, 0.241, 0.3684], ["In", 0.9867, 0.4868, 0.363], ["In", 0.2709, 0.7678, 0.37], ["In", 0.4819, 0.9905, 0.3682], ["In", 0.7584, 0.2731, 0.3669], ["In", 0.5129, 0.5166, 0.3674], ["In", 0.7305, 0.7401, 0.3642], ["As", 0.1284, 0.3749, 0.3291], ["As", 0.371, 0.1266, 0.331], ["As", 0.1277, 0.8759, 0.3315], ["As", 0.3725, 0.6277, 0.3314], ["As", 0.6162, 0.3741, 0.3302], ["As", 0.8666, 0.1315, 0.3291], ["As", 0.6193, 0.8807, 0.33], ["As", 0.8771, 0.6329, 0.3291], ["In", 0.0005, 0.25, 0.2927], ["In", 0.2495, 0.9999, 0.2932], ["In", 0.0045, 0.7541, 0.2927], ["In", 0.251, 0.5018, 0.2928], ["In", 0.4967, 0.2468, 0.2929], ["In", 0.7489, 0.9996, 0.2926], ["In", 0.4989, 0.7502, 0.293], ["In", 0.7492, 0.5003, 0.2939], ["As", 0.125, 0.125, 0.2558], ["As", 0.375, 0.375, 0.2558], ["As", 0.125, 0.625, 0.2558], ["As", 0.375, 0.875, 0.2558], ["As", 0.625, 0.125, 0.2558], ["As", 0.875, 0.375, 0.2558], ["As", 0.625, 0.625, 0.2558], ["As", 0.875, 0.875, 0.2558], ["In", 0.0, 0.0, 0.2192], ["In", 0.25, 0.25, 0.2192], ["In", 0.0, 0.5, 0.2192], ["In", 0.25, 0.75, 0.2192], ["In", 0.5, 0.0, 0.2192], ["In", 0.75, 0.25, 0.2192], ["In", 0.5, 0.5, 0.2192], ["In", 0.75, 0.75, 0.2192], ["As", 0.125, 0.375, 0.1827], ["As", 0.375, 0.125, 0.1827], ["As", 0.125, 0.875, 0.1827], ["As", 0.375, 0.625, 0.1827], ["As", 0.625, 0.375, 0.1827], ["As", 0.875, 0.125, 0.1827], ["As", 0.625, 0.875, 0.1827], ["As", 0.875, 0.625, 0.1827], ["In", 0.0, 0.25, 0.1462], ["In", 0.25, 0.0, 0.1462], ["In", 0.0, 0.75, 0.1462], ["In", 0.25, 0.5, 0.1462], ["In", 0.5, 0.25, 0.1462], ["In", 0.75, 0.0, 0.1462], ["In", 0.5, 0.75, 0.1462], ["In", 0.75, 0.5, 0.1462], ["As", 0.125, 0.125, 0.1096], ["As", 0.375, 0.375, 0.1096], ["As", 0.125, 0.625, 0.1096], ["As", 0.375, 0.875, 0.1096], ["As", 0.625, 0.125, 0.1096], ["As", 0.875, 0.375, 0.1096], ["As", 0.625, 0.625, 0.1096], ["As", 0.875, 0.875, 0.1096], ["In", 0.0005, 0.0004, 0.0717], ["In", 0.2491, 0.2509, 0.0715], ["In", 0.0005, 0.4978, 0.072], ["In", 0.2497, 0.7502, 0.0728], ["In", 0.5002, 0.9986, 0.0734], ["In", 0.7517, 0.2481, 0.0719], ["In", 0.5044, 0.4978, 0.0725], ["In", 0.7543, 0.7454, 0.0725], ["As", 0.1237, 0.3764, 0.0329], ["As", 0.3807, 0.124, 0.0358], ["As", 0.1276, 0.8721, 0.0351], ["As", 0.3755, 0.6233, 0.0364], ["As", 0.6348, 0.3804, 0.0347], ["As", 0.8752, 0.1248, 0.0338], ["As", 0.6181, 0.8651, 0.0374], ["As", 0.8759, 0.6189, 0.0344], ["In", 0.0191, 0.2354, 0.9953], ["In", 0.2387, 0.0164, 0.9999], ["In", 0.9876, 0.7582, 0.9988], ["In", 0.2739, 0.4845, 0.9984], ["In", 0.4896, 0.2709, 0.0013], ["In", 0.7584, 0.9726, 0.0028], ["In", 0.5173, 0.7216, 0.9989], ["In", 0.7444, 0.5121, 0.9934], ["Ba", 0.0895, 0.2501, 0.7851], ["O", 0.744, 0.2209, 0.4129], ["O", 0.783, 0.4637, 0.7241], ["O", 0.2966, 0.9785, 0.9552], ["O", 0.3271, 0.8298, 0.7022], ["Ba", 0.06, 0.587, 0.8235], ["O", 0.4257, 0.3646, 0.8767], ["O", 0.4829, 0.7087, 0.7591], ["O", 0.1343, 0.6459, 0.5991], ["O", 0.0358, 0.5257, 0.4081], ["Ba", 0.1987, 0.2318, 0.5974], ["Ba", 0.2774, 0.8, 0.6043], ["Ba", 0.963, 0.2585, 0.53], ["O", 0.8046, 0.9407, 0.6364], ["O", 0.2515, 0.0345, 0.4729], ["O", 0.8661, 0.3907, 0.3822], ["O", 0.305, 0.3069, 0.7876], ["O", 0.9744, 0.2432, 0.9483], ["Ba", 0.8261, 0.4905, 0.8839], ["O", 0.1121, 0.138, 0.3834], ["Ba", 0.9825, 0.7787, 0.8898], ["O", 0.9849, 0.3684, 0.8248], ["O", 0.8879, 0.0971, 0.7045], ["O", 0.7278, 0.2947, 0.66], ["Ba", 0.1321, 0.7576, 0.679], ["O", 0.4598, 0.5031, 0.4139], ["O", 0.211, 0.5544, 0.6915], ["Ba", 0.5049, 0.0208, 0.9563], ["O", 0.7359, 0.5146, 0.6007], ["O", 0.9254, 0.6682, 0.462], ["Ba", 0.259, 0.0065, 0.5369], ["Ba", 0.2455, 0.7513, 0.4829], ["O", 0.157, 0.1885, 0.8607], ["Ba", 0.5951, 0.8064, 0.6334], ["Ba", 0.4654, 0.9914, 0.468], ["O", 0.0485, 0.9919, 0.8994], ["Ba", 0.9341, 0.8385, 0.782], ["O", 0.6799, 0.2699, 0.7837], ["Ba", 0.2686, 0.7648, 0.9494], ["Ba", 0.255, 0.3551, 0.8452], ["O", 0.7758, 0.712, 0.8863], ["Ba", 0.4539, 0.4255, 0.9302], ["O", 0.2053, 0.7376, 0.4145], ["O", 0.3613, 0.355, 0.9823], ["Ba", 0.3203, 0.0177, 0.671], ["Ba", 0.2492, 0.2446, 0.4837], ["Ba", 0.7212, 0.5473, 0.5394], ["Ba", 0.2019, 0.9848, 0.4197], ["Ba", 0.7119, 0.6953, 0.8301], ["O", 0.1588, 0.2028, 0.5393], ["O", 0.7614, 0.2853, 0.8829], ["O", 0.0427, 0.7957, 0.8342], ["Ba", 0.4104, 0.6325, 0.6935], ["O", 0.4276, 0.6737, 0.6259], ["Ba", 0.7475, 0.0079, 0.4208], ["O", 0.0577, 0.7255, 0.9557], ["O", 0.5933, 0.8983, 0.5785], ["Ba", 0.4149, 0.5204, 0.784], ["O", 0.2604, 0.1562, 0.7168], ["Ba", 0.6116, 0.3231, 0.7264], ["Ba", 0.0303, 0.5166, 0.4886], ["O", 0.858, 0.8513, 0.9823], ["Ba", 0.2551, 0.3707, 0.7243], ["O", 0.6455, 0.607, 0.3813], ["Ba", 0.5092, 0.2693, 0.4201], ["Ba", 0.7851, 0.9416, 0.5745], ["O", 0.3803, 0.8773, 0.3898], ["Ba", 0.6305, 0.1501, 0.513], ["Ba", 0.4954, 0.0679, 0.592], ["Ba", 0.1294, 0.991, 0.8322], ["O", 0.4359, 0.7868, 0.4759], ["Ba", 0.849, 0.8333, 0.6913], ["O", 0.0101, 0.2888, 0.6307], ["Ba", 0.9495, 0.0109, 0.9485], ["O", 0.6842, 0.9849, 0.4771], ["Ba", 0.2423, 0.5044, 0.4211], ["Ba", 0.8129, 0.3156, 0.6048], ["Ba", 0.4951, 0.4988, 0.6043], ["O", 0.0317, 0.3138, 0.4739], ["O", 0.7598, 0.7808, 0.4112], ["Ba", 0.6797, 0.0936, 0.6716], ["Ba", 0.5347, 0.7186, 0.4281], ["O", 0.6607, 0.7199, 0.6888], ["Ba", 0.9751, 0.2582, 0.4208], ["O", 0.2505, 0.54, 0.4841], ["O", 0.5376, 0.0559, 0.4094], ["Ba", 0.2672, 0.7833, 0.7625], ["O", 0.0408, 0.3672, 0.7389], ["Ba", 0.6845, 0.6517, 0.7464], ["O", 0.1119, 0.9597, 0.6682], ["Ba", 0.18, 0.1347, 0.918], ["Ba", 0.6041, 0.3161, 0.8426], ["Ba", 0.7071, 0.7655, 0.9398], ["Ba", 0.7791, 0.7851, 0.4864], ["O", 0.6884, 0.5034, 0.834], ["O", 0.4553, 0.4558, 0.7276], ["O", 0.9751, 0.9645, 0.4087], ["Ba", 0.9888, 0.7448, 0.411], ["O", 0.2294, 0.5921, 0.7885], ["Ba", 0.755, 0.5402, 0.6658], ["Ba", 0.783, 0.545, 0.4287], ["O", 0.8643, 0.6397, 0.7893], ["Ba", 0.099, 0.0231, 0.7291], ["O", 0.2844, 0.2894, 0.4128], ["O", 0.9631, 0.0768, 0.8002], ["O", 0.2951, 0.0371, 0.5989], ["O", 0.1091, 0.1005, 0.9825], ["Ba", 0.5047, 0.7781, 0.5361], ["O", 0.5164, 0.9853, 0.6497], ["O", 0.4575, 0.0467, 0.5284], ["O", 0.9367, 0.6332, 0.6731], ["O", 0.5465, 0.2331, 0.9566], ["O", 0.2962, 0.4157, 0.5996], ["O", 0.2591, 0.5519, 0.9539], ["O", 0.5844, 0.0924, 0.7274], ["Ba", 0.9703, 0.069, 0.6457], ["O", 0.9291, 0.4665, 0.5416], ["O", 0.2363, 0.9883, 0.7792], ["O", 0.0502, 0.7994, 0.7331], ["Ba", 0.9289, 0.6268, 0.5856], ["O", 0.719, 0.0177, 0.9567], ["Ba", 0.7696, 0.0842, 0.7609], ["O", 0.8049, 0.7381, 0.546], ["O", 0.6549, 0.6081, 0.473], ["Ba", 0.0465, 0.5134, 0.9424], ["Ba", 0.9135, 0.3045, 0.6943], ["O", 0.7773, 0.1621, 0.5584], ["O", 0.491, 0.5567, 0.546], ["O", 0.8103, 0.468, 0.9508], ["Ba", 0.8242, 0.4213, 0.7876], ["Ba", 0.9381, 0.1991, 0.8559], ["O", 0.4843, 0.2841, 0.4773], ["Ba", 0.0032, 0.571, 0.7302], ["Ba", 0.543, 0.8834, 0.7236], ["O", 0.2959, 0.7776, 0.5438], ["Ba", 0.7556, 0.2537, 0.9414], ["Ba", 0.2631, 0.5552, 0.5551], ["O", 0.487, 0.8035, 0.9571], ["O", 0.0237, 0.5699, 0.888], ["Ba", 0.4732, 0.4941, 0.4866], ["Ba", 0.1397, 0.488, 0.6388], ["O", 0.6231, 0.6145, 0.9768], ["Ba", 0.3816, 0.1289, 0.764], ["O", 0.749, 0.8639, 0.7483]]}, "definitions": "The barrier for holes is the channel's valence edge less the insulator's, and that for electrons is the insulator's conduction edge less the channel's. By our own rule, the glass's valence edge passes over one filled level for every 20 anions, which in oxides usually puts it 0.2 to 0.7 eV under the highest, and with nitrogen can put it further. Its conduction edge passes over up to as many empty levels that are spread over fewer than ten atoms.", "run_times": ["r²SCAN and HSE06 on the channel's crystal in our DFT code (8 atoms): 52 s on 16 vCPUs (AMD EPYC).", "melt, quench and vibrations of the glass with PET-MAD, 6 runs (88 atoms): 935 to 1,506 s each on 4 vCPUs (AMD EPYC).", "r²SCAN relaxation of the glass in our DFT code, 6 runs (88 atoms): 201 to 2,735 s each on 16 vCPUs (AMD EPYC, Intel Xeon).", "levels of the glass in our DFT code, once with HSE06 and twice with dielectric-dependent PBE0, 6 runs (88 atoms): 299 to 526 s each on 16 vCPUs (AMD EPYC, Intel Xeon).", "melt and quench of the insulator on the channel with PET-MAD, 10 runs (232 atoms): 557 to 1,295 s each on 16 vCPUs (AMD EPYC, Intel Xeon).", "r²SCAN relaxation of the stack in our DFT code, 10 runs (232 atoms): 447 to 1,431 s each on 16 vCPUs (AMD EPYC, Intel Xeon)."]}